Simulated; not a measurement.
{"formula": "BiTaF8", "space_group": "P2_1/m", "property": "Bader charges", "method": {"name": "r²SCAN+rVV10, with Bader's analysis of the density", "program": "our DFT code", "known_error": "In our tests on over 100 crystals, our DFT code's and VASP's mean charges of an element differed by 0.01 e in the median, and by about 0.3 e at most, in perchlorates, where our DFT code's match a calculation with all the electrons."}, "notes": ["Sites are numbered by element in the order of the structure's list, and are given only where an element's atoms differ by 0.05 e or more.", "A Bader charge is not an oxidation state: in a salt it's usually smaller, and in an alloy it also counts how the atoms share the space.", "Our own script averages the atoms' charges, and gives any maximum of the density on a bond between two like atoms of a non-metal or metalloid to those atoms.", "The values leave out spin–orbit coupling.", "The remaining notes are on the crystal's structure and ground state.", "Without spin–orbit coupling, the gap in r²SCAN+rVV10 of a compound of Pb, Bi or Po can be far wider than the real one, as it is in PbTe and Bi₂Te₃.", "With spin–orbit coupling a gap in r²SCAN+rVV10 is usually too narrow, so it needn't be nearer the real one than the gap without."], "values": {"mean_charges_e": {"Bi": 2.31, "Ta": 3.29, "F": -0.7}, "charges_of_unlike_sites_e": {"F1": -0.63, "F2": -0.68, "F3": -0.71, "F4": -0.73, "F5": -0.74, "F6": -0.68}, "mean_basin_volumes_Å3": {"Bi": 16.0, "Ta": 8.7, "F": 15.0}}, "structure": {"cell": {"a": 6.305, "b": 6.737, "c": 7.089, "beta": 104.58}, "sites": [["Bi", "2e", 0.0712, 0.25, 0.4247], ["Ta", "2e", 0.6896, 0.25, 0.8152], ["F", "2e", 0.4525, 0.25, 0.9244], ["F", "2e", 0.5016, 0.25, 0.5605], ["F", "2e", 0.8842, 0.25, 0.0727], ["F", "2e", 0.9575, 0.25, 0.7157], ["F", "4f", 0.196, 0.5338, 0.6097], ["F", "4f", 0.2777, 0.029, 0.2019]], "relaxed_in": "r²SCAN+rVV10", "starting_structure": "a guess, made by putting other elements into another crystal's structure, and relaxing or resizing it with learned potentials"}, "ground_state": {"method": "r²SCAN+rVV10", "program": "our DFT code", "energy_above_hull_meV_per_atom": 10, "magnetic_order": "none"}, "run_times": {"this_property": ["Our DFT code, r²SCAN+rVV10 single point with Bader charges (20 atoms, 126 k-points): 14 s on 16 vCPUs (AMD EPYC)."]}}